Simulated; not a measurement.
{"formula": "Zn4BeS5", "space_group": "I-4m2", "property": "point defect", "of": {"defect": "interstitial H"}, "method": {"name": "r²SCAN supercell at one k-point, searched from several starting structures in PBEsol, corrected for its size, and set against HSE06's band edges", "program": "VASP 6.6.1, with our DFT code for the band edges and the permittivity, and pydefect 0.10.1 for the correction", "known_error": "Hydrogen's levels were 0.07 eV from measured ones on average in eight semiconductors, though in wide gaps it came out deep where a shallow state is also seen; formation energies were 0.5 eV off for Schottky and Frenkel pairs, nearly all in halides, and a like calculation of neutral oxygen vacancies was 0.8 eV off."}, "notes": ["Charges from +1 to −1 were calculated, in a supercell of 90 atoms whose images lie 11.2 Å apart. There, at one mean-value k-point, away from Γ, VASP relaxed ten defect structures with PBEsol, and then, with r²SCAN, the best at each charge that the defect held. A relaxation stops, often at its first step in the second functional, once it is predicted to gain under 4 meV more in the first or 8 meV in the second, and that gain is counted. One that runs out of steps may have up to 50 meV left. The size correction (after Kumagai and Oba) uses a static permittivity of 8.2 to 8.5 by axis.", "H₂ is taken as no richer than at 1000 K and 1 bar, and all else is at 0 K. Steam and hydrogen's other gaseous compounds are counted only as solids at 0 K, so in a crystal that hydrogen reduces easily the true formation energy is higher.", "Only its likeliest places were calculated, so a lower one may have been missed. Only the nearest neighbours are listed, so longer bonds may be left out. HSE06 often makes so wide a gap too narrow, by a few tenths of an eV or, in the widest, by over 2 eV, so levels may lie further from one edge or both than is given, and one just inside the true gap may be missed. The edges' error also passes into the formation energies of charged states, and of those with a shallow or localised carrier.", "The remaining notes are on the crystal's structure and ground state.", "The gap in r²SCAN is typically 20 to 30% too narrow, by our tests."], "structure": {"cell": {"a": 3.726, "c": 26.625}, "sites": [["Zn", "4e", 0, 0, 0.1981], ["Zn", "4e", 0, 0, 0.4057], ["Be", "2a", 0, 0, 0], ["S", "2c", 0, 0.5, 0.25], ["S", "4f", 0, 0.5, 0.042], ["S", "4f", 0, 0.5, 0.6462]], "relaxed_in": "r²SCAN", "starting_structure": "a calculated one, made by putting other elements into a structure from the Materials Project or the Crystallography Open Database and relaxing it with the learned potential PET-OMat"}, "values": {"host_band_gap_eV": 3.75, "stable_charges": [1, -1], "transition_levels": [{"charges": "+1/-1", "above_valence_band_eV": 2.17, "below_conduction_band_eV": 1.59}], "formation_energy_with_fermi_level_at_valence_band_top_eV": {"+1": 0.49, "0": 3.06, "-1": 4.82}, "formation_energy_with_fermi_level_in_mid_gap_eV": 2.37, "growth_for_these_energies": {"favours_the_defect": "most", "chemical_potentials_from_elements_at_0_K_eV": {"H": -0.71}, "in_equilibrium_with": ["H₂ gas at 1000 K and 1 bar"]}, "capture_of_a_carrier": {"charge_before": 0, "captures": "electron", "zero_phonon_line_eV": 1.99, "relaxation_energy_eV": 0.92, "mean_phonon_energy_meV": 25, "huang_rhys_factor": 36.4, "classical_barrier_to_nonradiative_capture_eV": 0.31, "emission_peak_if_radiative_eV": 1.07, "emission_width_at_300_K_eV": 0.53}}, "ground_state": {"method": "r²SCAN", "program": "our DFT code", "energy_above_hull_meV_per_atom": 22, "magnetic_order": "none"}, "notes_on_the_results": {"notes": ["Aligned by the mean electrostatic potential, HSE06's valence-band top lies 0.47 eV below r²SCAN's, and its conduction-band bottom 0.18 eV above r²SCAN's, whose gap is 3.11 eV with the supercell's settings. Unless it is said below, a deep level stays put while those edges move, so its depth changes by that edge's shift.", "The level (+1/−1) takes more than one electron at once (negative U), and there the charge 0 lies 0.40 eV higher.", "At a charge of +1, it has 1 S at 1.36 Å, and one Zn atom has moved 0.7 Å away from it. At a charge of −1, it has 2 Zn at 1.73 to 1.79 Å.", "At a charge of 0 the defect can capture an electron from the conduction-band bottom, which frees 1.99 eV. The atoms then move, by 5.1 amu^½ Å in mass-weighted distance, and give 0.92 eV to phonons, so the emission peaks at 1.07 eV. Of that relaxation, 0.13 eV is the correction for the cell's size, mostly for the ions' polarisation beyond it. The motion and its forces are only those within the cell. By the forces that set off that motion, the phonons' mean energy is 25 meV, and so the Huang–Rhys factor is 36. That makes the band 0.36 eV wide at half its height in the cold, and 0.53 eV at 300 K. The two states' parabolas cross 0.31 eV up, which is the classical barrier to capture without light. Any error in HSE06's gap passes into these energies. This capture is at the level (0/−1), 1.76 eV above the valence-band top and 1.99 eV below the conduction-band bottom. That isn't among the levels above, since the state at a charge of 0 misses being stable by 0.40 eV where it comes nearest. In that state, with one unpaired electron and 51% of the atoms' spin on one H, it has 4 Zn at 2.08 to 2.51 Å. Stiff modes rule the phonons' mean energy, so the Huang–Rhys factor is a lower bound. In our tests in GaN, this method's emission peaks were 0.15 to 0.9 eV too low."]}, "run_times": {"this_property": ["Our DFT code, r²SCAN single point (10 atoms, 49 k-points): 4 s on 4 vCPUs (Intel Xeon 6975P-C).", "Our DFT code, HSE06 single point with band energies (10 atoms, 25 k-points, bands at 3 k-points): 27 s on 16 vCPUs (AMD EPYC).", "Our DFT code, r²SCAN single point with band energies (10 atoms, 144 k-points, bands at 4 k-points): 11 s on 4 vCPUs (AMD EPYC).", "Our DFT code, r²SCAN DFPT Γ-point phonons, permittivity and Born charges with their ground state (10 atoms, 49 k-points, further k-points of its own for the field's response): 24 s on 16 vCPUs (AMD EPYC).", "pydefect, finite-size charge corrections, 12 runs: 2 to 3 s each on 4 vCPUs, summing to 28 s.", "Its runs, timed or not, include those on the perfect crystal, and any on an element, but not those behind its hull of competing phases."]}}